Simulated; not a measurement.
{"material": "amorphous SiO₂/largely crystalline HfO₂ with an oxide layer of 75% P and 25% Nb", "family": "dipole layers between amorphous silica and largely crystalline hafnia", "design": {"dopant": "Nb", "codopant": "P", "share": 75}, "added_cations_1e14_per_cm2": {"Nb": 1.81, "P": 5.44}, "method": "Learned potentials made this structure. NEP89 quenched the two films, and PET-MAD relaxed them, and then, with every mass set to 25 u, melted the middle of the stack at 5000 K, held it at 3200 K for 4.5 ps, cooled it to 1400 K in 9 ps and then to 100 K, and relaxed it. r²SCAN at 500 eV (PAW, Γ point, dipole correction) then relaxed it for up to 12 steps, towards 0.12 eV/Å. Atoms tagged 0 stayed where the potentials put them, and those tagged 2 moved as one body. The undoped stacks' and crystalline oxides' values were calculated beforehand in the DFT code, with the same PAW files. A threshold shift is the vacuum step of a blank, which is the same stack with a layer of HfO₂, less this stack's. Each film's order is measured by the strongest Bragg peak of its outermost 12 cations, which is 1 in a perfect crystal. With only that many atoms, even a glass has a sizeable peak by chance. They are mostly atoms that are held during the melt, so either film can be less ordered nearer the layer. A cell counts only if a chain of bonds to oxygen joins the silica to the hafnia. By our own rule, a bond is within 1.25 times the sum of two covalent radii, or 3.1 Å for Ag, Cd, Hg, Tl, Pb, Bi and Po. This test wasn't applied to the blank's cells, or to those of the check against measurements. In trials with P alone, no chain of bonds joined the silica to the hafnia in 3 of 16 cells. The shift of such a cell is that of two separate faces with the oxide between them, and not of a bonded gate stack.", "check_against_measurements": "This method missed its check: for six elements, differences between mean shifts were 0.32 V off, where 0.25 was allowed and predicting no change gives 0.44. That supports a large change's direction, and not its size. The other quantities are unchecked. No measured shift was compared for Nb. No measured shift was compared for P.", "limits": "There is no silicon channel, gate metal or fixed charge, and the layer was put at the interface by hand. The potentials have no explicit long-range electrostatics. PET-MAD's energies favour large dipoles more than r²SCAN's do, so it probably exaggerates differences between layers. The slab's free faces can set its gap. The melt's height is fixed by an assumed volume for each oxide, which the added thickness mostly repeats.", "zero_of_the_shifts": "The blank only adds HfO₂ to HfO₂, which should shift nothing, yet its vacuum step lies 0.26 ± 0.05 V from that of the stack with no layer, for an unknown cause. So the zero of these shifts is unsure by about that much, and those from the blank were mostly more negative than the measured ones.", "threshold_shift_of_all_cells_V": {"mean": -0.595, "standard_error": 0.086, "cells": 114, "mean_from_the_stack_with_no_layer": -0.318}, "r2SCAN": {"vacuum_step_hafnia_less_silica_eV": -0.628, "slab_gap_eV": 3.272, "highest_filled_state_shares": {"O": 0.96, "Si": 0.0, "Hf": 0.04, "P": 0.0, "Nb": 0.0}, "lowest_empty_state_shares": {"O": 0.34, "Si": 0.01, "Hf": 0.05, "P": 0.01, "Nb": 0.6}, "threshold_shift_V": -0.168, "largest_force_left_eV_per_angstrom": 0.091, "dopants": {"Nb": {"effective_coordination_number": 4.24, "oxygen_bond_angstrom": 1.886, "share_of_its_oxygens_on_Si": 0.1, "share_of_its_oxygens_on_Hf": 0.7}, "P": {"effective_coordination_number": 3.89, "oxygen_bond_angstrom": 1.533, "share_of_its_oxygens_on_Si": 0.14, "share_of_its_oxygens_on_Hf": 0.59}}, "strongest_Bragg_peak_of_the_outermost": {"Hf": 1.0, "Si": 0.59}, "fewest_bonds_to_cut_to_part_the_films": 7, "Si_O_Si_bridges": 44, "oxygens_on_one_Si": 8, "O_O_bonds": 0}, "structure_from_the_learned_potentials": {"cell_angstrom": [10.5, 10.5, 30.0], "elements": "O Si O O Si O O O Si O O O Si Si O O Si O O Si Si Si O O O O O O O Si Si O O Si O Si Si O Si O O O O O O O Si O O Si O Si O Si O Si O O O Si O O O Si O O Si Si O O O O O O Hf O O Hf O Hf O Hf O O Hf O O O O O O Hf O O Hf Hf O O Hf O Hf O O O O O O Hf Hf Hf O Hf O Hf Hf O Hf O O O O Hf O O O Hf Hf O O Hf O O O Hf O O Hf O O O Hf O O O O O O P O O P Nb P O O Nb O O O P O O O O P O O O O O O P", "tags": "1110100111100111100000000110110111001101000010001111101001101001000010112221222212112121221121211111221121111122211211221122122112221211122212211111111111111111111111111111", "positions_angstrom": [[0.431, 8.224, 16.807], [8.245, 8.426, 11.792], [5.977, 6.181, 9.097], [5.727, 4.44, 7.352], [4.3, 7.464, 11.911], [9.86, 3.636, 5.952], [4.069, 10.345, 7.691], [7.437, 7.795, 10.503], [1.873, 2.643, 13.205], [6.882, 3.873, 9.718], [4.97, 8.646, 12.767], [3.89, 1.062, 5.348], [5.192, 7.603, 6.136], [5.826, 1.799, 11.17], [0.929, 4.805, 10.123], [3.16, 5.831, 9.187], [1.565, 6.098, 9.342], [2.062, 2.992, 5.701], [9.553, 6.292, 6.11], [6.739, 4.906, 8.51], [4.602, 10.347, 6.146], [10.162, 10.208, 6.578], [0.714, 2.523, 7.888], [4.682, 3.587, 5.264], [3.867, 2.398, 7.607], [8.57, 7.19, 12.876], [2.342, 1.377, 12.293], [0.279, 1.008, 5.781], [8.915, 2.295, 9.095], [8.424, 8.572, 9.405], [3.622, 2.554, 5.987], [1.124, 7.351, 10.285], [5.256, 3.058, 12.009], [5.942, 9.894, 12.972], [6.201, 0.14, 6.313], [4.479, 6.776, 8.98], [1.525, 8.285, 11.553], [0.479, 8.626, 12.782], [4.22, 1.172, 8.633], [3.017, 1.153, 9.702], [7.399, 4.626, 5.376], [4.439, 8.884, 5.438], [8.222, 4.952, 7.823], [5.248, 6.187, 5.342], [5.493, 1.532, 9.563], [1.017, 6.368, 7.818], [5.783, 4.693, 5.759], [9.318, 7.638, 8.446], [9.068, 4.061, 11.057], [0.074, 4.418, 11.437], [1.958, 9.686, 10.933], [1.972, 0.78, 10.84], [7.49, 9.539, 12.649], [8.778, 4.847, 6.276], [5.386, 0.426, 11.875], [7.301, 9.563, 6.816], [8.658, 9.953, 6.037], [0.648, 3.278, 12.37], [2.721, 7.506, 12.312], [10.303, 7.266, 7.202], [7.46, 1.907, 11.247], [10.142, 0.188, 8.132], [4.367, 7.405, 7.507], [8.118, 3.014, 10.29], [7.586, 9.566, 8.418], [0.325, 8.695, 6.548], [10.347, 1.604, 8.9], [0.586, 2.57, 6.273], [0.542, 1.379, 10.33], [6.732, 8.081, 6.413], [9.307, 9.144, 10.715], [4.414, 7.749, 10.299], [8.734, 9.401, 22.721], [5.235, 6.678, 22.921], [1.736, 8.152, 24.306], [3.05, 8.101, 20.656], [3.477, 1.756, 24.73], [10.482, 0.316, 23.2], [5.228, 4.148, 22.724], [10.482, 5.564, 23.207], [3.005, 3.739, 13.426], [5.237, 8.151, 24.311], [1.44, 3.639, 19.692], [5.894, 0.321, 14.353], [6.983, 0.314, 23.208], [3.607, 5.385, 21.109], [6.981, 1.754, 24.735], [6.396, 1.34, 16.603], [10.485, 9.447, 24.674], [1.733, 6.677, 22.919], [5.464, 6.769, 19.582], [8.783, 4.623, 20.516], [1.732, 1.428, 22.914], [7.014, 0.518, 21.128], [8.729, 2.9, 24.311], [8.564, 9.846, 20.469], [2.471, 2.494, 17.68], [5.643, 7.346, 17.081], [1.906, 1.169, 16.193], [0.218, 0.696, 17.067], [1.729, 2.9, 24.308], [6.988, 9.447, 24.684], [7.518, 8.753, 17.024], [1.837, 9.219, 18.53], [3.484, 7.008, 24.73], [3.557, 0.253, 21.18], [6.201, 2.66, 19.419], [5.24, 1.124, 20.385], [7.656, 2.398, 18.053], [9.396, 9.79, 17.305], [10.481, 1.753, 24.731], [3.483, 5.565, 23.205], [8.734, 6.678, 22.92], [1.893, 9.801, 20.524], [1.856, 5.543, 20.181], [8.732, 1.431, 22.918], [4.838, 4.396, 13.435], [8.511, 5.868, 19.028], [3.487, 9.45, 24.682], [10.486, 7.005, 24.735], [5.207, 9.908, 19.453], [5.001, 8.381, 20.72], [5.24, 9.398, 22.725], [5.233, 1.427, 22.921], [6.87, 5.048, 21.027], [8.736, 8.151, 24.308], [6.982, 5.563, 23.209], [8.931, 3.11, 19.337], [7.744, 6.012, 16.219], [3.482, 0.314, 23.204], [6.972, 4.196, 24.685], [1.739, 9.399, 22.721], [8.332, 0.542, 18.578], [5.229, 2.902, 24.31], [7.205, 8.311, 20.515], [10.457, 10.265, 21.028], [5.149, 4.661, 19.934], [8.723, 4.15, 22.727], [6.987, 7.004, 24.736], [1.729, 4.149, 22.724], [7.375, 7.328, 18.723], [10.475, 4.196, 24.681], [3.478, 4.199, 24.682], [4.102, 5.148, 15.504], [0.012, 5.518, 21.076], [1.772, 1.166, 19.631], [8.19, 3.528, 16.338], [7.73, 4.726, 15.489], [1.094, 6.847, 18.816], [3.997, 1.147, 15.799], [2.345, 2.498, 19.211], [0.462, 8.762, 14.7], [1.602, 7.879, 17.812], [9.466, 9.623, 15.177], [6.507, 4.314, 14.658], [4.303, 5.814, 17.145], [9.166, 8.627, 18.949], [8.803, 4.944, 14.171], [10.467, 5.725, 12.445], [9.523, 6.179, 13.575], [1.34, 2.15, 14.648], [10.36, 6.809, 14.663], [3.271, 5.205, 18.62], [5.673, 4.769, 17.928], [5.384, 0.574, 15.797], [6.487, 8.15, 14.739], [4.878, 6.036, 12.393], [3.769, 2.708, 19.865], [5.241, 9.618, 16.411], [2.813, 7.364, 17.042], [1.862, 9.833, 15.163], [6.267, 8.416, 16.152]]}, "structure_after_r2SCAN": {"cell_angstrom": [10.5, 10.5, 30.0], "elements": "O Si O O Si O O O Si O O O Si Si O O Si O O Si Si Si O O O O O O O Si Si O O Si O Si Si O Si O O O O O O O Si O O Si O Si O Si O Si O O O Si O O O Si O O Si Si O O O O O O Hf O O Hf O Hf O Hf O O Hf O O O O O O Hf O O Hf Hf O O Hf O Hf O O O O O O Hf Hf Hf O Hf O Hf Hf O Hf O O O O Hf O O O Hf Hf O O Hf O O O Hf O O Hf O O O Hf O O O O O O P O O P Nb P O O Nb O O O P O O O O P O O O O O O P", "tags": "1110100111100111100000000110110111001101000010001111101001101001000010112221222212112121221121211111221121111122211211221122122112221211122212211111111111111111111111111111", "positions_angstrom": [[0.534, 8.216, 16.562], [8.244, 8.408, 11.746], [5.974, 6.179, 9.094], [5.727, 4.44, 7.352], [4.282, 7.479, 11.862], [9.86, 3.636, 5.952], [4.069, 10.345, 7.691], [7.459, 7.739, 10.466], [1.889, 2.672, 13.144], [6.884, 3.87, 9.71], [4.843, 8.718, 12.705], [3.89, 1.062, 5.348], [5.192, 7.603, 6.136], [5.843, 1.815, 11.085], [0.95, 4.77, 10.06], [3.18, 5.81, 9.184], [1.585, 6.071, 9.31], [2.062, 2.992, 5.701], [9.553, 6.292, 6.11], [6.739, 4.906, 8.51], [4.602, 10.347, 6.146], [10.162, 10.208, 6.578], [0.714, 2.523, 7.888], [4.682, 3.587, 5.264], [3.867, 2.398, 7.607], [8.61, 7.203, 12.837], [2.318, 1.353, 12.288], [0.279, 1.008, 5.781], [8.917, 2.297, 9.07], [8.42, 8.566, 9.387], [3.622, 2.554, 5.987], [1.128, 7.351, 10.194], [5.282, 3.073, 11.918], [5.895, 9.908, 12.834], [6.201, 0.14, 6.313], [4.479, 6.776, 8.98], [1.553, 8.278, 11.442], [0.476, 8.629, 12.616], [4.22, 1.172, 8.633], [3.049, 1.21, 9.723], [7.399, 4.626, 5.376], [4.439, 8.884, 5.438], [8.222, 4.952, 7.823], [5.248, 6.187, 5.342], [5.54, 1.546, 9.476], [1.017, 6.368, 7.818], [5.783, 4.693, 5.759], [9.318, 7.638, 8.446], [9.075, 4.066, 11.014], [0.089, 4.408, 11.371], [2.031, 9.674, 10.843], [1.99, 0.774, 10.822], [7.433, 9.517, 12.54], [8.778, 4.847, 6.276], [5.354, 0.434, 11.734], [7.301, 9.563, 6.816], [8.658, 9.953, 6.037], [0.638, 3.281, 12.326], [2.698, 7.453, 12.232], [10.303, 7.266, 7.202], [7.476, 1.892, 11.212], [10.142, 0.188, 8.132], [4.367, 7.405, 7.507], [8.125, 3.012, 10.269], [7.586, 9.566, 8.418], [0.325, 8.695, 6.548], [10.347, 1.604, 8.9], [0.586, 2.57, 6.273], [0.552, 1.357, 10.318], [6.732, 8.081, 6.413], [9.283, 9.166, 10.681], [4.405, 7.787, 10.256], [8.841, 9.131, 22.427], [5.341, 6.408, 22.626], [1.842, 7.883, 24.012], [3.092, 7.82, 20.291], [3.583, 1.487, 24.436], [10.588, 0.046, 22.906], [5.334, 3.879, 22.43], [10.588, 5.295, 22.913], [3.028, 3.773, 13.242], [5.344, 7.882, 24.017], [1.592, 3.602, 19.54], [5.934, 0.336, 14.196], [7.089, 0.044, 22.913], [3.733, 5.195, 20.837], [7.087, 1.484, 24.441], [6.437, 1.28, 16.433], [10.591, 9.178, 24.379], [1.839, 6.408, 22.624], [5.535, 6.575, 19.287], [8.92, 4.471, 20.245], [1.838, 1.159, 22.62], [7.098, 0.295, 20.844], [8.835, 2.631, 24.017], [8.632, 9.621, 20.187], [2.558, 2.341, 17.586], [5.669, 7.291, 16.874], [1.944, 1.126, 16.073], [0.253, 0.624, 16.911], [1.836, 2.63, 24.013], [7.094, 9.178, 24.389], [7.544, 8.7, 16.738], [2.023, 9.197, 18.214], [3.591, 6.738, 24.436], [3.707, -0.081, 20.878], [6.311, 2.499, 19.188], [5.348, 0.931, 20.103], [7.758, 2.286, 17.827], [9.424, 9.709, 17.06], [10.588, 1.483, 24.437], [3.589, 5.295, 22.911], [8.84, 6.409, 22.625], [1.967, 9.619, 20.237], [1.994, 5.586, 19.938], [8.838, 1.161, 22.624], [4.866, 4.423, 13.336], [8.592, 5.71, 18.777], [3.593, 9.18, 24.388], [10.592, 6.736, 24.44], [5.314, 9.739, 19.124], [5.063, 8.215, 20.397], [5.346, 9.129, 22.431], [5.339, 1.157, 22.627], [6.983, 4.849, 20.755], [8.842, 7.882, 24.014], [7.088, 5.294, 22.914], [9.069, 2.962, 19.076], [7.81, 5.962, 16.108], [3.588, 0.045, 22.91], [7.079, 3.926, 24.391], [1.845, 9.13, 22.426], [8.375, 0.41, 18.346], [5.335, 2.632, 24.016], [7.247, 8.122, 20.184], [10.542, 10.015, 20.73], [5.272, 4.47, 19.709], [8.83, 3.881, 22.433], [7.093, 6.734, 24.442], [1.836, 3.879, 22.43], [7.448, 7.138, 18.378], [10.581, 3.926, 24.387], [3.584, 3.93, 24.388], [4.165, 5.068, 15.293], [0.13, 5.395, 20.79], [1.832, 1.092, 19.58], [8.282, 3.47, 16.139], [7.809, 4.689, 15.341], [1.176, 6.852, 18.546], [4.034, 1.136, 15.636], [2.428, 2.404, 19.117], [0.542, 8.782, 14.517], [1.722, 7.846, 17.527], [9.519, 9.621, 14.944], [6.598, 4.319, 14.486], [4.384, 5.711, 16.954], [9.217, 8.457, 18.632], [8.901, 4.945, 14.062], [10.498, 5.76, 12.306], [9.6, 6.192, 13.476], [1.396, 2.234, 14.612], [10.47, 6.808, 14.536], [3.297, 5.124, 18.345], [5.745, 4.607, 17.668], [5.406, 0.541, 15.632], [6.437, 8.043, 14.521], [4.925, 6.076, 12.311], [3.886, 2.553, 19.717], [5.248, 9.567, 16.189], [2.897, 7.293, 16.744], [1.948, 9.849, 14.95], [6.265, 8.358, 15.928]]}, "notes_on_the_results": {"note": "This is one small cell. Its step scatters from cell to cell by 0.6 to 1.2 V, depending on the layer, so only the mean of many is a prediction. A state's shares are as the DFT code divides it among the atoms, and another division would give other shares. In 30 of the 114 cells in the mean, cutting 3 bonds or fewer would part the two films. The other 84 have a mean shift of −0.62 ± 0.10 V."}, "run_times": ["melt and quench of 2 cells with the learned potential PET-MAD, 64 runs (172 atoms): 2,128 to 6,033 s each on 4 vCPUs (AMD EPYC, Intel Xeon).", "r²SCAN relaxation, 127 runs (172 atoms): 105 to 955 s each on 16 vCPUs (AMD EPYC, Intel Xeon).", "HSE06 single point, 3 runs (172 atoms): 422 to 523 s each on 16 vCPUs (AMD EPYC, Intel Xeon)."]}